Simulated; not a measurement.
{"formula": "BaRuAuP", "space_group": "P4/nmm", "property": "electric field gradients and quadrupole couplings", "method": {"name": "r²SCAN", "program": "dft", "known_error": "These runs use's own PAW data, which differ from the ground state's."}, "notes": ["The gradients are for atoms at rest. Vzz is the tensor's principal value of largest size. A coupling is the size of eQVzz/h, for the isotope's tabulated quadrupole moment Q (Stone, IAEA, INDC(NDS)-0833, 2021).", "Spin–orbit coupling is left out, which can move the gradients at and beside Au. In our tests it moved some heavy elements' by next to nothing, and Bi's in Bi₂Se₃ by over half."], "caution": "Some of these results are doubtful; see the notes after them.", "structure": {"origin_choice": 2, "cell": {"a": 4.025, "c": 11.32}, "sites": [["Ba", "2c", 0.25, 0.25, 0.2604], ["Ru", "2a", 0.75, 0.25, 0], ["Au", "2b", 0.75, 0.25, 0.5], ["P", "2c", 0.25, 0.25, 0.8982]], "relaxed_in": "r²SCAN", "starting_structure": "a calculated one from the Alexandria database"}, "values": {"sites": {"Ba": {"Vzz_1e21_V_per_m2": -16.1, "asymmetry": 0.0, "isotope": "137Ba", "quadrupole_coupling_size_MHz": 92.0, "highest_NQR_line_MHz": 46.0}, "Ru": {"Vzz_1e21_V_per_m2": 6.92, "asymmetry": 0.0, "isotope": "101Ru", "quadrupole_coupling_size_MHz": 77.0, "highest_NQR_line_MHz": 23.1}, "Au": {"Vzz_1e21_V_per_m2": 43.6, "asymmetry": 0.0, "Vzz_axis": "along c", "isotope": "197Au", "quadrupole_coupling_size_MHz": 577, "highest_NQR_line_MHz": 289}, "P": {"Vzz_1e21_V_per_m2": -1.71, "asymmetry": 0.0}}}, "ground_state": {"method": "r²SCAN", "program": "dft", "energy_above_hull_meV_per_atom": 83, "magnetic_order": "none"}, "notes_on_the_results": {"notes": ["By Löwdin's projections in the DFT code, Au's d orbitals hold 9.71 electrons, and dxy + dx²−y² − (dxz + dyz)/2 − dz² is 0.00, with z along the axis of Vzz. These counts move charge from anions to cations, so they compare only between sites with like neighbours, and to about 0.03 electron. A positive imbalance makes Vzz more positive, but uneven p orbitals, which aren't counted, often outweigh it.", "The gradient at Au is less sure than the known error says. Those of linear gold(I) were 11 to 38% too small, and those of square-planar gold(III) up to 1.9 mm/s off, most of all where the measured one is near zero.", "At Ba, Ru and P, a coarser mesh of k-points may change the gradient by up to a quarter, or by 0.04 × 10²¹ V/m² where it is small."]}, "run_times": {"this_property": ["r²SCAN single point with electric field gradients (8 atoms, 2,000 k-points): 43 s on 4 vCPUs (Intel Xeon).", "r²SCAN single point with electric field gradients on a coarser k-mesh as a check (8 atoms, 968 k-points): 21 s on 4 vCPUs (Intel Xeon).", "r²SCAN single point (8 atoms, 432 k-points): 23 s on 4 vCPUs (Intel Xeon).", "Together these used 5.8 vCPU-minutes."]}}